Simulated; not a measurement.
{"subject": "Segregation of Zn to the coincidence interface of Rh(111) with O-terminated α-quartz SiO2(0001)", "series": ["Guests at the coincidence interface of Rh(111) with O-terminated α-quartz SiO2(0001), in which the guest changes", "Zn at the interfaces of Rh (fcc), in which the other material or the faces that meet changes"], "method": "Plane-wave PAW r²SCAN, at a cutoff of 540 eV, with no spin–orbit coupling, zero-point energy or entropy. The periodic cell has 160 sites and one guest for every 0.81 nm² of the interface, 9.7 Å from its images. Its size is fixed, and its second interface, whose atoms are held, is 14.8 Å away across the Rh. The learned potential PET-MAD proposed forms at the interface from 41 starts. r²SCAN relaxed 11 of those forms, mostly the likeliest to be lowest. The perfect crystal, in a cell of 108 sites, was searched likewise. The starts had the guest both on sites and in holes, and an atom that it replaces goes to the perfect crystal. One of the starts at the interface came from no potential, and had the guest on the wire's outermost site. A guest beside a vacancy wasn't tried, and a large one may lie lower there. Nor was it tried on the sites of the SiO2 or inside that, where it may lie lower. Relaxations ran to 0.015 eV/Å, looser than the program's default, on 6 k-points with a Gaussian smearing of 0.25 eV. Each energy is a single point on 28 k-points, at a smearing of 0.15 eV, with a search for lower electronic states, extrapolated to no smearing. In those the program solves a few k-points and interpolates to the rest, which isn't its default, and the search's trials take a coarser mesh. The other cells' meshes are about as dense. The other methods are such single points on r²SCAN's lowest structures, scaled to their own volume of Rh: PBEsol (510 eV, lengths × 0.9943) and RPBE (510 eV, lengths × 1.0142). Neighbours are an element's atoms up to 1.25 times as far as its nearest. A segregation energy is a form's energy less that of the guest's lowest form in the perfect crystal, so a negative one means that the interface binds it. Whether the guest would dissolve or precipitate isn't tested.", "known_errors": "In our tests on 6 cases at interfaces, twice the area moved the lowest segregation energy by 0.04 eV on average (8% of the mean size, and at most 0.11 eV), and the change in the work of separation by 0.07 eV on average (8% of the mean size, and at most 0.18 eV). Harder searches on other potentials found a form over 0.05 eV lower, in the bulk or at the interface, in none of 20 random cases, and on the faces in 4 of 20. None of those tests had a compound wire or SiO2. ", "lab_check": "Too few measurements could be compared to pass or fail our segregation energies at interfaces. Against the only one, a loosely measured enthalpy at Al's interface with Al₂O₃, r²SCAN bound the guest too weakly, by 57% of the measured size.", "clean_interface": {"method": "r²SCAN", "surface_cells_of_wire_and_partner": [13, 4], "angle_between_their_shortest_lattice_vectors_deg": 13.9, "wire_strain_percent": 0, "partner_principal_strains_percent": [-1.5, -1.5], "wire_thickness_A": 14.8, "partner_thickness_A": 11.1, "wire_atoms_in_a_full_layer": 13, "wire_atoms_added_at_the_interface": 1, "wires_outer_layers": [{"atoms": 1, "spacing_from_the_partners_first_layer_A": -0.61}, {"atoms": 13, "spacing_from_the_partners_first_layer_A": 1.71}], "pairs_across_the_interface": {"Rh-O": {"shortest_A": 1.97, "within_2.5_A": {"pairs_per_nm2": 20.9, "mean_A": 2.13}}, "Rh-Si": {"shortest_A": 2.73, "within_3.04_A": {"pairs_per_nm2": 3.7, "mean_A": 2.9}}}, "parted_face": "The faces keep the interface's own arrangement or number of atoms, so they aren't both perfect.", "work_of_adhesion_against_a_perfect_face_J_m2": 3.69, "work_of_parting_one_layer_within_the_wire_J_m2": 4.72, "bonds_that_the_partners_bare_face_formed_A": {"O-O": [1.61, 1.61, 1.61, 1.61]}, "found_by": "learned potentials' searches over translations and the number of the wire's atoms, with the lowest forms relaxed in r²SCAN. The orientation and termination were chosen, and the interface was kept sharp."}, "in_the_perfect_crystal": [{"form": "in place of Rh", "r²SCAN": {"site_without_the_guest": {"neighbours": "12 Rh at a mean 2.69 Å", "Voronoi_volume_A3": 13.7}, "guest_to_neighbours_A": {"Rh": [2.69, 2.69, 2.69, 2.69, 2.69, 2.69, 2.69, 2.69, 2.69, 2.69, 2.69, 2.69]}, "guest_Voronoi_volume_A3": 13.7, "largest_move_of_the_host_A": 0.01, "guest_Bader_charge_e": 0.52}}], "at_the_interface": [{"form": "in place of Rh, 1.4 Å from the plane, towards the SiO2", "such_places_per_nm2": 1.23, "r²SCAN": {"site_without_the_guest": {"neighbours": "4 O at a mean 2.05 Å and 1 Rh at a mean 2.46 Å", "Voronoi_volume_A3": 12.4}, "guest_to_neighbours_A": {"O": [1.92, 1.98, 2.05, 2.07], "Rh": [2.56]}, "guest_Voronoi_volume_A3": 12.0, "largest_move_of_the_host_A": 0.23, "guest_Bader_charge_e": 1.31, "segregation_energy_eV": -0.84}}, {"form": "in place of Rh, 0.9 Å from the plane (the roomiest site)", "such_places_per_nm2": 1.23, "r²SCAN": {"site_without_the_guest": {"neighbours": "1 O at a mean 2.27 Å and 9 Rh at a mean 2.69 Å", "Voronoi_volume_A3": 14.9}, "guest_to_neighbours_A": {"Rh": [2.65, 2.66, 2.66, 2.67, 2.68, 2.69, 2.69, 2.72, 2.73], "O": [2.99, 3.2, 3.32, 3.41], "Si": [3.42]}, "guest_Voronoi_volume_A3": 16.1, "largest_move_of_the_host_A": 0.91, "guest_Bader_charge_e": 0.54, "segregation_energy_eV": -0.64}}, {"form": "in place of Rh, 1.0 Å from the plane", "such_places_per_nm2": 1.23, "r²SCAN": {"site_without_the_guest": {"neighbours": "2 O at a mean 2.42 Å and 9 Rh at a mean 2.67 Å", "Voronoi_volume_A3": 13.4}, "guest_to_neighbours_A": {"O": [2.03, 2.42], "Rh": [2.63, 2.64, 2.67, 2.7, 2.72, 2.77, 2.78, 2.81, 2.84]}, "guest_Voronoi_volume_A3": 13.3, "largest_move_of_the_host_A": 0.08, "guest_Bader_charge_e": 0.79, "segregation_energy_eV": -0.6}}, {"form": "interstitial, 1.1 Å from the plane, towards the SiO2", "such_places_per_nm2": 1.23, "r²SCAN": {"nearest_site_of_the_clean_cell_A": 1.09, "guest_to_neighbours_A": {"O": [1.96, 2.03, 2.04], "Rh": [2.59, 2.66, 2.69]}, "guest_Voronoi_volume_A3": 12.7, "largest_move_of_the_host_A": 1.03, "guest_Bader_charge_e": 1.13, "segregation_energy_eV": -0.58}}, {"form": "in place of Rh, 1.0 Å from the plane", "such_places_per_nm2": 1.23, "r²SCAN": {"site_without_the_guest": {"neighbours": "1 O at a mean 2.27 Å and 9 Rh at a mean 2.67 Å", "Voronoi_volume_A3": 14.5}, "guest_to_neighbours_A": {"O": [2.23], "Rh": [2.59, 2.64, 2.65, 2.67, 2.7, 2.71, 2.76, 2.81, 2.83]}, "guest_Voronoi_volume_A3": 14.7, "largest_move_of_the_host_A": 0.04, "guest_Bader_charge_e": 0.68, "segregation_energy_eV": -0.56}}, {"form": "in place of Rh, 1.0 Å from the plane", "such_places_per_nm2": 1.23, "r²SCAN": {"site_without_the_guest": {"neighbours": "1 O at a mean 2.17 Å and 9 Rh at a mean 2.66 Å", "Voronoi_volume_A3": 13.6}, "guest_to_neighbours_A": {"O": [2.17, 2.67], "Rh": [2.61, 2.61, 2.64, 2.66, 2.69, 2.7, 2.75, 2.75, 2.77], "Si": [2.97]}, "guest_Voronoi_volume_A3": 13.8, "largest_move_of_the_host_A": 0.07, "guest_Bader_charge_e": 0.67, "segregation_energy_eV": -0.54}}, {"form": "in place of Rh, 0.7 Å from the plane (the tightest site)", "such_places_per_nm2": 1.23, "r²SCAN": {"site_without_the_guest": {"neighbours": "2 O at a mean 2.09 Å and 9 Rh at a mean 2.76 Å", "Voronoi_volume_A3": 13.0}, "guest_to_neighbours_A": {"O": [2.02, 2.03], "Rh": [2.68, 2.69, 2.75, 2.76, 2.79, 2.83, 2.85, 2.87, 2.89]}, "guest_Voronoi_volume_A3": 13.1, "largest_move_of_the_host_A": 0.08, "guest_Bader_charge_e": 0.89, "segregation_energy_eV": -0.47}}], "lowest_form": {"segregation_energy_eV": {"r²SCAN": -0.84, "PBEsol": -0.95, "RPBE": -0.94}, "agreement": "The methods agree on the sign. In r²SCAN, PBEsol and RPBE the interface binds the guest. They span 0.11 eV, or 12% of the largest."}, "cohesion": {"method": "The cell is parted between its two materials by 13 Å of vacuum, with a dipole correction, and relaxed. The change in the work of separation is the guest's energy on the faces less that in its lowest form at the interface (Rice and Wang's measure), so a positive one strengthens it and a negative one embrittles it. This is ideal brittle parting, with no plasticity, and it matters only as far as the guest gathers there. r²SCAN relaxed 1 of the potential's forms on the faces. The two materials stay joined at the cell's second interface.", "lab_check": "This sort missed its lab check, of the sign of a guest's effect on adhesion. With the guest in the lowest form that counted on either face, r²SCAN (in some cases r²SCAN+rVV10) had the right sign in 12 of 13 cases where it lowers a measured adhesion, and in 6 of 11 where it raises one (3 of 11 before we found values on oxides' faces unsound, and stopped counting them). With the guest kept on the wire's face those were 9 of 13 and 9 of 11. Most of the measurements are loose, and a bare face can be far more reactive than a real one.", "doubts": ["The bare oxygen-rich face is far more reactive than a real one, and the lowest way of pairing its oxygens wasn't searched for.", "Some of these results are doubtful; see the notes after them."], "with_the_guest_on_the_face_of_the_wire": {"form": "in place of Rh, in the outermost plane of the face of Rh, which is only of adatoms", "r²SCAN": {"site_without_the_guest": {"neighbours": "3 Rh at a mean 2.45 Å"}, "guest_to_neighbours_A": {"Rh": [2.49, 2.49, 2.5]}, "largest_move_of_the_host_A": 0.05, "guest_Bader_charge_e": 0.33, "change_in_work_function_eV": 0.07, "segregation_energy_eV": -1.25}, "change_in_work_of_separation_eV_per_guest": {"r²SCAN": -0.42, "PBEsol": -0.68, "RPBE": -0.35}, "at_this_coverage": {"r²SCAN": {"J_m2": -0.08, "percent_of_the_clean_work": -2.1}}, "agreement": "The methods agree on the sign. In r²SCAN, PBEsol and RPBE it lowers the work of this parting, which may not be the easiest. They span 0.33 eV, or 49% of the largest."}, "with_the_guest_on_the_face_of_the_other_material": "No value is given. That parting may be the easier one.", "notes_on_the_results": {"doubts": ["In r²SCAN, on the faces, the cell without the guest is magnetic, which may be an artefact.", "So its faces are metastable, and the value of a guest that disturbs them is unsure by up to about 3.2 eV.", "The clean cell has one extra Rh atom in a pocket of the oxide, which the cut leaves as a loosely bound adatom. "]}}, "structure": {"about": "The lowest form at the interface, relaxed in r²SCAN, in Å, from the guest outwards. The interface is normal to z.", "cell": [[9.406, 2.327, 0.0], [-6.718, 6.982, 0.0], [1.248, 0.172, 25.909]], "atoms": "Zn 0.00 0.00 0.00; O -0.02 1.85 -0.51; O 1.96 -0.11 -0.26; O -2.01 -0.38 -0.16; O -0.37 -1.70 1.13; Rh 0.18 -0.34 -2.53; Si -1.92 -1.87 0.50; Si -0.68 3.01 0.45; Si 2.81 -1.27 0.48; Si 0.60 -1.91 2.45; O -1.83 2.28 1.31; O 2.09 -1.68 1.88; Rh -1.15 1.96 -2.39; Rh -2.45 -0.32 -2.28; O 1.21 1.43 2.79; Rh 1.48 2.05 -2.34; Rh 2.81 -0.22 -2.29; O 0.24 -0.81 3.58; O -2.18 -2.93 -0.69; Rh -1.13 -2.63 -2.40; Rh 1.54 -2.63 -2.31; O 2.83 -2.57 -0.53; O 0.47 3.56 1.43; O -2.77 -2.37 1.76; Si 1.65 2.93 2.34; Si 0.75 0.64 4.13; O -3.15 0.48 2.85; Si -3.13 1.98 2.23; O 4.25 -0.67 0.91; O 3.01 2.83 1.49; O 0.42 -3.38 3.01; O -4.62 0.60 -0.60; Rh -1.19 0.45 -4.55; Rh 1.54 0.47 -4.56; Rh -3.86 1.91 -2.28; Rh 0.19 -1.93 -4.51; Rh 0.15 4.34 -2.37; O -0.46 1.40 4.88; O -4.46 2.24 1.37; Rh 0.15 2.80 -4.53; Rh 4.19 -2.60 -2.10; Rh -2.51 -1.87 -4.52; O -3.11 2.99 3.48; O 1.99 0.47 5.16; O 1.76 3.83 3.67; Si -3.95 -0.42 3.95; Rh 2.88 -1.87 -4.44; Si 5.15 -0.49 2.23; Rh -5.22 -0.32 -2.29; O 4.67 0.70 3.22; Si -5.54 1.45 0.47; Rh -2.54 2.77 -4.41; O -1.56 -3.11 4.67; Si -0.37 -4.08 4.23; O -2.90 -0.94 5.06; Rh -3.86 0.44 -4.48; Rh 2.85 2.77 -4.45; O 3.13 -1.82 4.80; Rh 5.60 -0.26 -2.30; Rh 4.21 0.45 -4.39; O 5.15 -1.87 3.06; Rh -1.20 -4.23 -4.49; O 5.61 -2.80 -0.59; Si -2.01 -2.05 5.80; Si -0.65 2.56 6.01; Si 4.30 -2.71 4.16; Si 2.75 -0.74 5.93; O -1.41 3.81 5.33; O -0.76 -1.33 6.53; Rh 0.17 1.24 -6.69; Rh -1.17 -1.10 -6.69; O -5.11 0.41 4.70; Rh 1.53 -1.08 -6.71; O -6.53 2.41 -0.35; O 0.81 3.03 6.48; Rh -2.53 1.24 -6.66; Rh -6.59 2.06 -2.31; Rh 5.51 -1.87 -4.48; O 1.78 -1.38 7.03; Rh 2.87 1.24 -6.69; Rh -5.20 2.76 -4.47; Rh 0.18 -3.42 -6.67; Rh -1.18 3.57 -6.67; Rh 1.52 3.56 -6.67; O -1.45 2.04 7.31; O -3.84 1.68 6.54; Rh -3.87 -1.09 -6.66; O 4.07 -0.26 6.71; Si 0.34 -1.44 7.72; Rh -2.52 -3.41 -6.70; Rh 4.20 -1.10 -6.64; Rh 2.85 -3.41 -6.66; Si -5.31 1.35 5.99; O 3.26 3.04 7.21; Rh -5.21 1.24 -6.68; Si -2.93 1.71 7.87; Si 1.75 3.20 7.77; O -6.09 2.67 5.48; O 0.17 -0.16 8.75; Rh 0.17 -0.31 -8.88; O 0.29 -2.78 8.61; Rh -1.18 2.02 -8.86; O -2.81 0.33 8.74; O 1.54 2.01 8.87; Rh -2.52 -0.31 -8.87; Rh 1.51 2.02 -8.88; Rh 2.87 -0.30 -8.88; Rh -1.18 -2.64 -8.88; Si 5.24 -0.76 7.72; Rh 1.51 -2.64 -8.88; O 6.60 -0.57 6.90; O 1.39 4.56 8.53; Rh 0.16 4.34 -8.88; Rh -3.86 2.02 -8.88; O -3.65 2.78 8.91; O 5.08 -2.20 8.41; Rh 4.20 -2.64 -8.87; Rh -5.20 -0.31 -8.87; Rh -1.28 -0.14 10.22; O 5.32 0.32 8.98; Rh 5.54 -0.31 -8.87; Rh 1.38 -0.19 10.48; Rh 0.11 2.21 10.48; Rh 0.05 -2.52 10.53; Rh 2.76 2.19 10.50; Rh -2.67 -2.46 10.50; Rh -1.17 0.47 -11.05; Rh 2.77 -2.44 10.51; Rh -2.58 2.28 10.60; Rh 1.50 0.46 -11.09; Rh -3.98 -0.08 10.48; Rh -6.55 2.01 -8.88; Rh 0.15 -1.87 -11.06; Rh 4.04 -0.12 10.52; Rh 0.17 2.79 -11.06; Rh 1.39 4.56 10.49; Rh -2.53 -1.84 -11.10; Rh 2.85 -1.85 -11.07; Rh -2.52 2.80 -11.08; Rh -3.86 0.47 -11.08; Rh 4.19 0.47 -11.05; Rh -1.18 -4.19 -11.07; Rh -5.27 2.20 10.49; Rh 5.42 -2.43 10.40; Rh 5.54 -1.86 -11.08; Rh -5.21 2.80 -11.07; Rh 0.04 -0.89 12.62; Rh -1.25 1.44 12.61; Rh 1.41 1.42 12.69; Rh -6.55 0.46 -11.10; Rh 2.74 -0.90 12.60; Rh -2.60 -0.88 12.63; Rh -1.31 -3.21 12.62; Rh 1.39 -3.21 12.68; Rh 0.06 3.77 12.61; Rh 4.11 1.45 12.62; Rh -3.95 1.42 12.67; Rh 2.76 3.78 12.61; Rh 4.11 -3.21 12.68; Rh 5.43 -0.89 12.68"}, "run_times": ["relaxations with the learned potential PET-MAD, which propose the guest's sites, 3 runs (108 to 160 atoms): 60 to 1,922 s each on 16 vCPUs (Intel Xeon).", "r²SCAN relaxation, 3 runs (108 to 109 atoms): 141 to 204 s each on 8 vCPUs (AMD EPYC, Intel Xeon).", "r²SCAN single point, with a search for lower electronic states, in the DFT code, 10 runs (108 to 161 atoms): 40 to 164 s each on one H100.", "r²SCAN single point, with a search for lower electronic states, in the DFT code (108 atoms): 515 s on 16 vCPUs (AMD EPYC).", "PBEsol stresses of the perfect crystal, for its lattice, in the DFT code (1 atoms): 6 s on 16 vCPUs (AMD EPYC).", "PBEsol single point, with a search for lower electronic states, in the DFT code (108 atoms): 177 s on 16 vCPUs (AMD EPYC).", "PBEsol single point, with a search for lower electronic states, in the DFT code, 3 runs (108 to 160 atoms): 26 to 40 s each on one H200.", "RPBE stresses of the perfect crystal, for its lattice, in the DFT code (1 atoms): 5 s on 16 vCPUs (AMD EPYC).", "RPBE single point, with a search for lower electronic states, in the DFT code (108 atoms): 718 s on 16 vCPUs (Intel Xeon).", "RPBE single point, with a search for lower electronic states, in the DFT code, 5 runs (108 to 160 atoms): 22 to 65 s each on one H100.", "r²SCAN relaxation, 5 runs (160 atoms): 17 to 77 s each on one H100.", "r²SCAN relaxation, 13 runs (160 to 161 atoms): 242 to 883 s each on 16 vCPUs (AMD EPYC, AMD EPYC 9755, Intel Xeon, Intel Xeon 6975P-C).", "r²SCAN single point, with a search for lower electronic states, in the DFT code (160 atoms): 61 s on one H200.", "PBEsol single point, with a search for lower electronic states, in the DFT code, 2 runs (160 atoms): 28 to 44 s each on one H100.", "r²SCAN relaxation (160 atoms): 48 s on one H200."]}